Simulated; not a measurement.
{"formula": "CsH", "space_group": "Fm-3m", "property": "the elastic constants, and the bulk, shear and Young's moduli", "method": {"name": "small strains, starting from the crystal as relaxed in r²SCAN+D3", "program": "our DFT code", "run_in": "r²SCAN+D3", "as_run": ["Our DFT code strained the relaxed crystal, in r²SCAN+D3."], "in_general": "The cell is strained slightly along each independent direction, its atoms are relaxed, and the elastic constants are read from the stresses, in the ground state's own method and magnetic order. The moduli are Hill's means for a dense polycrystal at 0 K. They say how a perfect crystal gives at first, and nothing of when it yields or breaks. Our DFT code, VASP or ABINIT gives the forces and stresses, and our own scripts fit the constants to them. Outside our DFT code they also relax the atoms, and they correct VASP's stress for its cutoff."}, "notes": ["Our DFT code strained the relaxed crystal, in r²SCAN+D3."], "values": {"bulk_modulus_in_GPa": 10, "shear_modulus_in_GPa": 7, "Young's_modulus_in_GPa": 17}, "structure": {"cell": {"a": 6.321}, "sites": [["Cs", "4a", 0, 0, 0], ["H", "4b", 0.5, 0.5, 0.5]], "relaxed_in": "r²SCAN+D3", "starting_structure": "a measured one from the Crystallography Open Database"}, "notes_on_the_results": {"notes": ["Elastic constants in GPa (atoms relaxed under strains of about 1%): C₁₁ = 26.9, C₁₂ = 1.8, C₄₄ = 4.5.", "A polycrystal, by Hill's mean: bulk modulus 10.2 GPa, shear modulus 6.9 GPa, Young's modulus 16.8 GPa, Poisson's ratio 0.22."]}, "run_times": {"this_calculation": ["Our DFT code, r²SCAN+D3 relaxation in a fixed cell for the elastic constants, 2 runs (2 atoms, 7×7×7 k-mesh, 1 step): 2 s each on 4 vCPUs (AMD EPYC)."]}}